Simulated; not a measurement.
{"formula": "La3Zn3Ge2SbO14", "space_group": "P321", "property": "infrared spectrum", "method": {"name": "r²SCAN, from the harmonic vibrations at Γ and the Born charges", "program": "dft", "known_error": "In our tests of r²SCAN on 200 measured infrared and Raman lines of 41 crystals, half of the frequencies were within 1.6% and nine in ten within 7%, soft ones worst, but no intensity was compared with a measurement."}, "notes": ["By symmetry, the optical modes are 10A1, seen in Raman spectra alone; 12A2, seen in infrared spectra alone; and 22E, seen in both Raman and infrared spectra.", "Only a few kinds of bond are examined in naming a mode's motion, so it may also stretch others.", "The lines are at their harmonic, transverse frequencies, and a negative one is imaginary. Stability away from Γ wasn't calculated. Intensities are areas, averaged over directions and for a mole of the formula as it's written. A relative one has the largest as 100, and is null where symmetry forbids the line. Brackets give the direction of the field that is absorbed. Only the main shares of the kinetic energy are given.", "The values leave out spin–orbit coupling.", "The remaining notes are on the crystal's structure and ground state.", "The gap in r²SCAN is typically 20 to 30% too narrow, by our tests."], "caution": "Some of these results are doubtful; see the notes after them.", "structure": {"cell": {"a": 8.328, "c": 5.238}, "sites": [["La", "3e", 0.4214, 0, 0], ["Zn", "3f", 0.7633, 0, 0.5], ["Ge", "2d", "1/3", "2/3", 0.5501], ["Sb", "1a", 0, 0, 0], ["O", "2d", "1/3", "2/3", 0.2169], ["O", "6g", 0.0837, 0.2238, 0.2192], ["O", "6g", 0.1516, 0.681, 0.6993]], "relaxed_in": "r²SCAN", "starting_structure": "a calculated one from the Materials Project"}, "values": {"infrared_active_lines": 34, "strongest_line_cm-1": null, "as_calculated_for_the_unstable_structure": {"strongest_line_cm-1": 433, "its_intensity_km_per_mol": 2703, "total_intensity_km_per_mol": 14782, "highest_polar_longitudinal_frequency_cm-1": 794, "lines": [{"frequency_cm-1": -57, "symmetry": "A2 (∥ c)", "relative_intensity": 9, "raman_active": false, "kinetic_energy": "O 72%, La 24%"}, {"frequency_cm-1": 84, "symmetry": "E (⊥ c)", "relative_intensity": 7, "raman_active": true, "kinetic_energy": "La 58%, Zn 22%"}, {"frequency_cm-1": 89, "symmetry": "A2 (∥ c)", "relative_intensity": 1, "raman_active": false, "kinetic_energy": "O 32%, Sb 28%, Zn 24%"}, {"frequency_cm-1": 90, "symmetry": "E (⊥ c)", "relative_intensity": 4, "raman_active": true, "kinetic_energy": "La 61%, Zn 18%"}, {"frequency_cm-1": 105, "symmetry": "E (⊥ c)", "relative_intensity": 0, "raman_active": true, "kinetic_energy": "La 38%, Zn 18%, O 18%"}, {"frequency_cm-1": 112, "symmetry": "E (⊥ c)", "relative_intensity": 2, "raman_active": true, "kinetic_energy": "Zn 33%, La 26%, Ge 22%"}, {"frequency_cm-1": 115, "symmetry": "A1", "relative_intensity": null, "raman_active": true, "kinetic_energy": "La 72%, Zn 17%"}, {"frequency_cm-1": 120, "symmetry": "A2 (∥ c)", "relative_intensity": 1, "raman_active": false, "kinetic_energy": "La 58%, Zn 31%"}, {"frequency_cm-1": 149, "symmetry": "A1", "relative_intensity": null, "raman_active": true, "kinetic_energy": "O 57%, Ge 32%"}, {"frequency_cm-1": 151, "symmetry": "E (⊥ c)", "relative_intensity": 24, "raman_active": true, "kinetic_energy": "O 51%, Zn 21%"}, {"frequency_cm-1": 152, "symmetry": "A2 (∥ c)", "relative_intensity": 5, "raman_active": false, "kinetic_energy": "Zn 44%, O 31%"}, {"frequency_cm-1": 171, "symmetry": "E (⊥ c)", "relative_intensity": 35, "raman_active": true, "kinetic_energy": "O 39%, Ge 29%, La 23%"}, {"frequency_cm-1": 182, "symmetry": "E (⊥ c)", "relative_intensity": 0, "raman_active": true, "kinetic_energy": "O 38%, La 21%, Zn 19%"}, {"frequency_cm-1": 188, "symmetry": "A1", "relative_intensity": null, "raman_active": true, "kinetic_energy": "Zn 55%, O 23%, La 21%"}, {"frequency_cm-1": 190, "symmetry": "A2 (∥ c)", "relative_intensity": 1, "raman_active": false, "kinetic_energy": "O 36%, La 26%, Zn 25%"}, {"frequency_cm-1": 214, "symmetry": "E (⊥ c)", "relative_intensity": 12, "raman_active": true, "kinetic_energy": "Zn 68%, O 23%"}, {"frequency_cm-1": 219, "symmetry": "A1", "relative_intensity": null, "raman_active": true, "kinetic_energy": "O 70%, Ge 26%"}, {"frequency_cm-1": 220, "symmetry": "E (⊥ c)", "relative_intensity": 9, "raman_active": true, "kinetic_energy": "O 70%, Zn 23%"}, {"frequency_cm-1": 248, "symmetry": "E (⊥ c)", "relative_intensity": 4, "raman_active": true, "kinetic_energy": "O 66%, Zn 21%"}, {"frequency_cm-1": 257, "symmetry": "A2 (∥ c)", "relative_intensity": 4, "raman_active": false, "kinetic_energy": "O 37%, La 29%, Ge 18%"}, {"frequency_cm-1": 269, "symmetry": "A1", "relative_intensity": null, "raman_active": true, "kinetic_energy": "O 81%"}, {"frequency_cm-1": 273, "symmetry": "E (⊥ c)", "relative_intensity": 1, "raman_active": true, "kinetic_energy": "O 93%"}, {"frequency_cm-1": 292, "symmetry": "E (⊥ c)", "relative_intensity": 14, "raman_active": true, "kinetic_energy": "O 62%, Sb 23%"}, {"frequency_cm-1": 320, "symmetry": "A2 (∥ c)", "relative_intensity": 10, "raman_active": false, "kinetic_energy": "Sb 40%, Zn 29%, O 26%"}, {"frequency_cm-1": 325, "symmetry": "E (⊥ c)", "relative_intensity": 23, "raman_active": true, "kinetic_energy": "O 71%, Ge 20%"}, {"frequency_cm-1": 353, "symmetry": "E (⊥ c)", "relative_intensity": 6, "raman_active": true, "kinetic_energy": "O 83%"}, {"frequency_cm-1": 409, "symmetry": "E (⊥ c)", "relative_intensity": 4, "raman_active": true, "kinetic_energy": "O 90%"}, {"frequency_cm-1": 433, "symmetry": "E (⊥ c)", "relative_intensity": 100, "raman_active": true, "kinetic_energy": "O 89%"}, {"frequency_cm-1": 446, "symmetry": "A2 (∥ c)", "relative_intensity": 55, "raman_active": false, "kinetic_energy": "O 79%, Ge 16%"}, {"frequency_cm-1": 455, "symmetry": "E (⊥ c)", "relative_intensity": 3, "raman_active": true, "kinetic_energy": "O 97%"}, {"frequency_cm-1": 470, "symmetry": "A1", "relative_intensity": null, "raman_active": true, "kinetic_energy": "O 84%"}, {"frequency_cm-1": 507, "symmetry": "A2 (∥ c)", "relative_intensity": 22, "raman_active": false, "kinetic_energy": "O 92%"}, {"frequency_cm-1": 548, "symmetry": "E (⊥ c)", "relative_intensity": 7, "raman_active": true, "kinetic_energy": "O 95%"}, {"frequency_cm-1": 572, "symmetry": "E (⊥ c)", "relative_intensity": 53, "raman_active": true, "kinetic_energy": "O 88%"}, {"frequency_cm-1": 579, "symmetry": "A2 (∥ c)", "relative_intensity": 40, "raman_active": false, "kinetic_energy": "O 88%"}, {"frequency_cm-1": 597, "symmetry": "A1", "relative_intensity": null, "raman_active": true, "kinetic_energy": "O 98%"}, {"frequency_cm-1": 656, "symmetry": "E (⊥ c)", "relative_intensity": 1, "raman_active": true, "kinetic_energy": "O 93%"}, {"frequency_cm-1": 670, "symmetry": "A1", "relative_intensity": null, "raman_active": true, "kinetic_energy": "O 99%"}, {"frequency_cm-1": 716, "symmetry": "E (⊥ c)", "relative_intensity": 43, "raman_active": true, "kinetic_energy": "O 85%", "motion": "stretches Ge–O"}, {"frequency_cm-1": 720, "symmetry": "A2 (∥ c)", "relative_intensity": 29, "raman_active": false, "kinetic_energy": "O 86%", "motion": "stretches Ge–O"}, {"frequency_cm-1": 726, "symmetry": "A1", "relative_intensity": null, "raman_active": true, "kinetic_energy": "O 89%", "motion": "stretches Ge–O"}, {"frequency_cm-1": 749, "symmetry": "E (⊥ c)", "relative_intensity": 9, "raman_active": true, "kinetic_energy": "O 85%", "motion": "stretches Ge–O"}, {"frequency_cm-1": 779, "symmetry": "A2 (∥ c)", "relative_intensity": 6, "raman_active": false, "kinetic_energy": "O 93%", "motion": "stretches Ge–O"}, {"frequency_cm-1": 782, "symmetry": "A1", "relative_intensity": null, "raman_active": true, "kinetic_energy": "O 93%", "motion": "stretches Ge–O"}]}}, "ground_state": {"method": "r²SCAN", "program": "dft", "energy_above_hull_meV_per_atom": 3, "magnetic_order": "none"}, "notes_on_the_results": {"notes": ["No line or strength counts as a value, since the structure is unstable.", "The Born charges, as means over directions and each element's atoms, are 4.08 for La, 2.22 for Zn, 3.05 for Ge, 4.43 for Sb and −2.10 for O. A line's dipole needn't follow from the mean Born charges, since their principal values run from −2.68 to −1.43 for O.", "An imaginary frequency means that in r²SCAN the crystal would distort along that vibration. Moving the atoms along the vibration at 57i cm⁻¹ would lower the space group to P3."]}, "run_times": {"this_property": ["r²SCAN DFPT Γ-point phonons, permittivity and Born charges with their ground state (23 atoms, 36 k-points, further k-points of its own for the field's response): 54 s on 16 vCPUs (AMD EPYC)."]}}